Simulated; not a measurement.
{"formula": "ScZrIn", "space_group": "P6_3/mmc", "property": "relaxed structure and formation energy", "method": {"name": "r²SCAN", "program": "dft", "known_error": "On alloys and other crystals with few anions or none in our tests, it missed measured formation enthalpies by 0.05 eV per atom and volumes by 1.5% on average. Its competing phases and elements may have used any of our builds. Put on one zero, their energies agreed within 0.13 meV per atom in nine of ten, but about one magnetic run in fifty ended in another state."}, "notes": ["A learned potential took the relaxation's first steps, and DFT finished it. No distortion of lower symmetry was looked for, except any that an order of spins or orbitals brings, so the crystal may be unstable against one.", "The hull is built from a list of measured and predicted phases of these elements, in the same method. Most of those were relaxed by a learned potential and then loosely by DFT, which in a few left the potential's cell as it was.", "In our tests the cohesive energies of 22 transition metals missed by 0.4 eV per atom on average, and a compound carries its elements' errors in proportion.", "The states at the Fermi level are averaged over about 0.1 eV.", "The formation energy is relative to hcp Sc (ferromagnetic in r²SCAN, unlike the real metal; the moments lower that metal by about 40 meV per Sc atom), ω-Zr (lower in r²SCAN than its usual form) and tetragonal In.", "Our list of phases has no other structure of this formula, so none was compared.", "r²SCAN can give a metal moments that are too large, or that the real one lacks, and can choose the wrong order."], "caution": "Some of these results are doubtful; see the notes after them.", "structure": {"cell": {"a": 5.029, "c": 6.224}, "sites": [["Sc", "2c", "1/3", "2/3", 0.25], ["Zr", "2a", 0, 0, 0], ["In", "2d", "1/3", "2/3", 0.75]], "relaxed_in": "r²SCAN", "before_relaxation": {"source": "a calculated one from the Alexandria database", "space_group": "P6_3/mmc", "cell": {"a": 5.055, "c": 6.15}, "sites": [["Sc", "2c", "1/3", "2/3", 0.25], ["Zr", "2a", 0, 0, 0], ["In", "2d", "1/3", "2/3", 0.75]]}}, "values": {"formation_energy_eV_per_atom": -0.416, "energy_above_hull_meV_per_atom": 1, "cohesive_energy_eV_per_atom": 4.46, "band_gap_eV": 0.0, "states_at_fermi_level_per_eV_per_atom": 0.39, "unenhanced_sommerfeld_coefficient_mJ_per_K2_per_mol_of_atoms": 0.93, "density_g_per_cm3": 6.11, "volume_Å3_per_atom": 22.72, "magnetic_order": "antiferromagnetic", "kind_of_order_is_decided_in_this_method": true, "net_moment_μB_per_formula_unit": 0.0, "dimensions_of_bonding": 3, "is_polar": false, "nearest_neighbours_Å": {"Sc–In": 2.9, "Zr–Zr": 3.11}, "neighbours": {"Sc": "5 In (3 at 2.90 and 2 at 3.11 Å) and 6 Zr at 3.29 Å", "Zr": "2 Zr at 3.11 Å, 6 Sc at 3.29 Å and 6 In at 3.29 Å", "In": "5 Sc (3 at 2.90 and 2 at 3.11 Å) and 6 Zr at 3.29 Å"}, "lowest_mixture_of_other_formulas": [{"formula": "Sc5ZrIn3", "space_group": "P6_3/mcm", "share_of_atoms": 0.429, "formation_energy_eV_per_atom": -0.462, "structure_is_from": "Alexandria"}, {"formula": "Zr3In", "space_group": "Pm-3m", "share_of_atoms": 0.381, "formation_energy_eV_per_atom": -0.298, "structure_is_from": "the Materials Project"}, {"formula": "ScIn", "space_group": "P4/mmm", "share_of_atoms": 0.191, "formation_energy_eV_per_atom": -0.556, "structure_is_from": "the Materials Project"}], "energy_above_that_mixture_meV_per_atom": 1}, "notes_on_the_results": {"notes": ["A non-collinear magnetic order, of which none was calculated, is likely to be lower.", "In its magnetic order, a distortion strains the crystal by up to 0.8%, which is averaged out in the structure that is given."]}, "run_times": {"relaxation_and_ground_state": ["The learned potential PET-MAD, first guess at the structure, which DFT may not use (6 atoms): 11 s on 4 vCPUs (Intel Xeon).", "r²SCAN single point, 8 runs (6 atoms): from 8 s (448 k-points, light settings) to 29 s (800 k-points, spin-polarised) on 4 vCPUs (AMD EPYC), summing to 2.2 min.", "r²SCAN single point, 6 runs (12 atoms, spin-polarised): from 11 s (224 k-points, light settings) to 25 s (400 k-points) on 16 vCPUs (AMD EPYC), summing to 86 s.", "r²SCAN relaxation, 2 runs (spin-polarised): 10 s (6 atoms, 384 k-points, 5 steps) and 17 s (12 atoms, 144 k-points, 4 steps) on 16 vCPUs (AMD EPYC).", "r²SCAN single point with band energies (12 atoms, 400 k-points, bands at 148 k-points, spin-polarised): 34 s on 16 vCPUs (AMD EPYC).", "Together these used 49 vCPU-minutes."]}}